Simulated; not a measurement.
{"series": "β-Hydride elimination from Et in MEt3, in the gas", "what_changes": "the central atom, M", "about": "These values are gathered from the members' own records, and the series may have further members that aren't given here. A pair of members is compared in the methods that have both. The methods disagree on it if two put it in opposite orders, each by more than any stated margin, and it's otherwise too close to tell if one is within that margin. Signs are counted likewise. A percentage is null where the mean size is within the margin. Agreement between methods doesn't show that they're right.", "quantities": [{"quantity": "the reaction's enthalpy at 298 K, in kJ/mol", "methods_and_checks": ["Single points, in Gaussian bases, on PBE0-D3(BJ) structures, with shared vibrational and spin–orbit terms. CCSD(T) is in a triple-zeta basis, with MP2's correction to quadruple zeta. A member may never have been made. The check that follows covers only the members that are marked as within it. On 16 measured enthalpies of reductive elimination (of H2, CH4, SiH4 or a halogen, mostly from groups 13 and 14), ωB97M-V is off by a mean of 11 kJ/mol (3.7%), and passes the marks that were set beforehand."], "members": [{"member": "ScEt3", "ωB97M-V": 115.1, "PBE0-D3(BJ)": 132.1, "r²SCAN-D4": 129.0, "ωB97M(2)": 119.5, "CCSD(T)": 119.1}, {"member": "LaEt3", "ωB97M-V": 117.4, "PBE0-D3(BJ)": 134.2, "r²SCAN-D4": 129.4, "ωB97M(2)": 120.8, "CCSD(T)": 116.0}, {"member": "LuEt3", "ωB97M-V": 112.4, "PBE0-D3(BJ)": 128.5, "r²SCAN-D4": 127.3, "ωB97M(2)": 117.9, "CCSD(T)": 113.2}, {"member": "BEt3", "ωB97M-V": 138.9, "PBE0-D3(BJ)": 152.4, "r²SCAN-D4": 144.7, "ωB97M(2)": 138.8, "CCSD(T)": 133.3}, {"member": "AlEt3", "ωB97M-V": 120.7, "PBE0-D3(BJ)": 134.1, "r²SCAN-D4": 126.9, "ωB97M(2)": 120.1, "CCSD(T)": 115.3}, {"member": "GaEt3", "ωB97M-V": 110.2, "PBE0-D3(BJ)": 123.9, "r²SCAN-D4": 115.8, "ωB97M(2)": 112.5, "CCSD(T)": 109.8}, {"member": "InEt3", "ωB97M-V": 96.5, "PBE0-D3(BJ)": 110.3, "r²SCAN-D4": 102.1, "ωB97M(2)": 99.9, "CCSD(T)": 97.3}, {"member": "PEt3", "ωB97M-V": 115.5, "PBE0-D3(BJ)": 128.6, "r²SCAN-D4": 119.7, "ωB97M(2)": 117.1, "CCSD(T)": 111.6}, {"member": "AsEt3", "ωB97M-V": 109.3, "PBE0-D3(BJ)": 122.5, "r²SCAN-D4": 113.8, "ωB97M(2)": 112.7, "CCSD(T)": 108.0}, {"member": "SbEt3", "ωB97M-V": 107.9, "PBE0-D3(BJ)": 120.9, "r²SCAN-D4": 112.3, "ωB97M(2)": 110.9, "CCSD(T)": 107.2}, {"member": "BiEt3", "ωB97M-V": 103.8, "PBE0-D3(BJ)": 117.2, "r²SCAN-D4": 109.5, "ωB97M(2)": 108.1, "CCSD(T)": 104.5}], "agreement": {"margin": 4.0, "all methods": {"on_each_member's_sign": {"agree": 11, "disagree": 0}, "on_each_pair's_order": {"agree": 36, "disagree": 0, "too_close_to_tell": 19}}, "PBE0-D3(BJ) against ωB97M-V": {"on_each_member's_sign": {"agree": 11, "disagree": 0}, "on_each_pair's_order": {"agree": 42, "disagree": 0, "too_close_to_tell": 13}, "mean_difference": 14.3, "mean_absolute_difference_as_percent_of_the_mean_size": 12.6, "mean_absolute_difference_in_changes_between_members_as_percent_of_their_mean_size": 13.7}, "r²SCAN-D4 against ωB97M-V": {"on_each_member's_sign": {"agree": 11, "disagree": 0}, "on_each_pair's_order": {"agree": 39, "disagree": 0, "too_close_to_tell": 16}, "mean_difference": 7.53, "mean_absolute_difference_as_percent_of_the_mean_size": 6.6, "mean_absolute_difference_in_changes_between_members_as_percent_of_their_mean_size": 35.5}, "ωB97M(2) against ωB97M-V": {"on_each_member's_sign": {"agree": 11, "disagree": 0}, "on_each_pair's_order": {"agree": 39, "disagree": 0, "too_close_to_tell": 16}, "mean_difference": 2.78, "mean_absolute_difference_as_percent_of_the_mean_size": 2.6, "mean_absolute_difference_in_changes_between_members_as_percent_of_their_mean_size": 18.2}, "CCSD(T) against ωB97M-V": {"on_each_member's_sign": {"agree": 11, "disagree": 0}, "on_each_pair's_order": {"agree": 36, "disagree": 0, "too_close_to_tell": 19}, "mean_difference": -1.13, "mean_absolute_difference_as_percent_of_the_mean_size": 2.0, "mean_absolute_difference_in_changes_between_members_as_percent_of_their_mean_size": 28.3}}}, {"quantity": "the saddle point's enthalpy over the separate reactants at 298 K, in kJ/mol", "methods_and_checks": ["Single points, in Gaussian bases, on PBE0-D3(BJ) structures, with shared vibrational and spin–orbit terms. CCSD(T) is in a triple-zeta basis, with MP2's correction to quadruple zeta. A member may never have been made. The check that follows covers only the members that are marked as within it. A check on 9 measured activation energies (of β-hydride elimination from alkyls of B, Al and Ga, and of the decay of SiH4, Si2H6 and GeH4) missed its marks, as only 5 gave a saddle in PBE0. With ωB97M-V added for such saddles, 9 of the same cases give one, and ωB97M-V is off by a mean of 10 kJ/mol (6.3%), and most on Si2H6, whose saddle lies under its products. Its changes between like molecules are 83% off, and too few are clear for a verdict."], "members": [{"member": "ScEt3", "note": "In enthalpy the saddle lies below the separate products, so parting those takes more than this barrier.", "ωB97M-V": 75.8, "PBE0-D3(BJ)": 80.7, "r²SCAN-D4": 74.8, "ωB97M(2)": 78.0, "CCSD(T)": 75.9}, {"member": "LaEt3", "note": "In enthalpy the saddle lies below the separate products, so parting those takes more than this barrier.", "ωB97M-V": 80.3, "PBE0-D3(BJ)": 89.8, "r²SCAN-D4": 83.9, "ωB97M(2)": 83.3, "CCSD(T)": 79.8}, {"member": "LuEt3", "note": "In enthalpy the saddle lies below the separate products, so parting those takes more than this barrier.", "ωB97M-V": 74.2, "PBE0-D3(BJ)": 78.7, "r²SCAN-D4": 71.9, "ωB97M(2)": 76.8, "CCSD(T)": 74.7}, {"member": "BEt3", "note": "It's within the check. PBE0-D3(BJ) gave no saddle here that could be followed down to both sides, so for this barrier the structures and vibrations of the saddle and the reactants are ωB97M-V's.", "ωB97M-V": 141.2, "PBE0-D3(BJ)": 136.6, "r²SCAN-D4": 132.7, "ωB97M(2)": 142.0, "CCSD(T)": 140.1}, {"member": "AlEt3", "note": "It's within the check.", "ωB97M-V": 123.7, "PBE0-D3(BJ)": 117.5, "r²SCAN-D4": 105.6, "ωB97M(2)": 128.3, "CCSD(T)": 125.9}, {"member": "GaEt3", "note": "It's within the check.", "ωB97M-V": 141.6, "PBE0-D3(BJ)": 137.0, "r²SCAN-D4": 123.3, "ωB97M(2)": 142.3, "CCSD(T)": 139.4}, {"member": "InEt3", "ωB97M-V": 141.5, "PBE0-D3(BJ)": 137.7, "r²SCAN-D4": 122.8, "ωB97M(2)": 142.1, "CCSD(T)": 140.1}, {"member": "PEt3", "ωB97M-V": 311.2, "PBE0-D3(BJ)": 290.0, "r²SCAN-D4": 276.2, "ωB97M(2)": 310.1, "CCSD(T)": 302.6}, {"member": "AsEt3", "ωB97M-V": 282.4, "PBE0-D3(BJ)": 262.2, "r²SCAN-D4": 245.7, "ωB97M(2)": 282.6, "CCSD(T)": 268.1}, {"member": "BiEt3", "ωB97M-V": 236.7, "PBE0-D3(BJ)": 215.3, "r²SCAN-D4": 200.0, "ωB97M(2)": 235.2, "CCSD(T)": 217.6}], "agreement": {"margin": 4.0, "all methods": {"on_each_member's_sign": {"agree": 10, "disagree": 0}, "on_each_pair's_order": {"agree": 40, "disagree": 0, "too_close_to_tell": 5}}, "PBE0-D3(BJ) against ωB97M-V": {"on_each_member's_sign": {"agree": 10, "disagree": 0}, "on_each_pair's_order": {"agree": 41, "disagree": 0, "too_close_to_tell": 4}, "mean_difference": -6.31, "mean_absolute_difference_as_percent_of_the_mean_size": 6.3, "mean_absolute_difference_in_changes_between_members_as_percent_of_their_mean_size": 13.4}, "r²SCAN-D4 against ωB97M-V": {"on_each_member's_sign": {"agree": 10, "disagree": 0}, "on_each_pair's_order": {"agree": 41, "disagree": 0, "too_close_to_tell": 4}, "mean_difference": -17.2, "mean_absolute_difference_as_percent_of_the_mean_size": 11.1, "mean_absolute_difference_in_changes_between_members_as_percent_of_their_mean_size": 18.3}, "ωB97M(2) against ωB97M-V": {"on_each_member's_sign": {"agree": 10, "disagree": 0}, "on_each_pair's_order": {"agree": 41, "disagree": 0, "too_close_to_tell": 4}, "mean_difference": 1.21, "mean_absolute_difference_as_percent_of_the_mean_size": 1.1, "mean_absolute_difference_in_changes_between_members_as_percent_of_their_mean_size": 2.3}, "CCSD(T) against ωB97M-V": {"on_each_member's_sign": {"agree": 10, "disagree": 0}, "on_each_pair's_order": {"agree": 40, "disagree": 0, "too_close_to_tell": 5}, "mean_difference": -4.44, "mean_absolute_difference_as_percent_of_the_mean_size": 3.1, "mean_absolute_difference_in_changes_between_members_as_percent_of_their_mean_size": 7.8}}}]}